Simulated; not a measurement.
{"formula": "LaCu2InSi", "space_group": "P4/nmm", "property": "electric field gradients and quadrupole couplings", "method": {"name": "r²SCAN", "program": "dft", "known_error": "In our tests on 74 crystals, 83 quadrupole couplings of various elements lay typically 10% from the measured ones, and within 25% four times in five, though small ones can be far off."}, "notes": ["The gradients are for atoms at rest. Vzz is the tensor's principal value of largest size. A coupling is the size of eQVzz/h, for the isotope's tabulated quadrupole moment Q (Stone, IAEA, INDC(NDS)-0833, 2021). A site's number counts its element's sites in the structure's order.", "Spin–orbit coupling is left out, which can move the gradients at and beside In. In our tests it moved some heavy elements' by next to nothing, and Bi's in Bi₂Se₃ by over half."], "caution": "Some of these results are doubtful; see the notes after them.", "values": {"sites": {"La": {"Vzz_1e21_V_per_m2": 7.32, "asymmetry": 0.0, "isotope": "139La", "quadrupole_coupling_size_MHz": 36.5, "highest_NQR_line_MHz": 7.82}, "Cu1": {"Vzz_1e21_V_per_m2": -1.16, "asymmetry": 0.0, "Vzz_axis": "along c", "isotope": "63Cu", "quadrupole_coupling_size_MHz": 6.16, "highest_NQR_line_MHz": 3.08}, "Cu2": {"Vzz_1e21_V_per_m2": -1.58, "asymmetry": 0.0, "Vzz_axis": "along c (towards a neighbouring Si)", "isotope": "63Cu", "quadrupole_coupling_size_MHz": 8.41, "highest_NQR_line_MHz": 4.2}, "In": {"Vzz_1e21_V_per_m2": -8.73, "asymmetry": 0.0, "isotope": "115In", "quadrupole_coupling_size_MHz": 163, "highest_NQR_line_MHz": 27.2}, "Si": {"Vzz_1e21_V_per_m2": 0.48, "asymmetry": 0.0}}}, "structure": {"origin_choice": 2, "cell": {"a": 4.257, "c": 10.517}, "sites": [["La", "2c", 0.25, 0.25, 0.2225], ["Cu", "2a", 0.75, 0.25, 0], ["Cu", "2c", 0.25, 0.25, 0.6596], ["In", "2b", 0.75, 0.25, 0.5], ["Si", "2c", 0.25, 0.25, 0.8824]], "relaxed_in": "r²SCAN", "starting_structure": "a guess, made by putting other elements into another crystal's structure, and relaxing or resizing it with learned potentials"}, "ground_state": {"method": "r²SCAN", "program": "dft", "energy_above_hull_meV_per_atom": 0, "magnetic_order": "none"}, "notes_on_the_results": {"notes": ["By Löwdin's projections, Cu1's d orbitals hold 9.68 electrons, and dxy + dx²−y² − (dxz + dyz)/2 − dz² is +0.01, with z along the axis of Vzz; Cu2's d orbitals hold 9.71 electrons, and dxy + dx²−y² − (dxz + dyz)/2 − dz² is +0.02, with z along the axis of Vzz. These counts move charge from anions to cations, so they compare only between sites with like neighbours, and to about 0.03 electron. A positive imbalance makes Vzz more positive, but uneven p orbitals, which aren't counted, often outweigh it.", "At La, In and Si, a coarser mesh of k-points may change the gradient by up to a quarter, or by 0.04 × 10²¹ V/m² where it is small."]}, "run_times": {"this_property": ["r²SCAN single point with electric field gradients (10 atoms, 2,048 k-points): 24 s on 16 vCPUs (AMD EPYC).", "r²SCAN single point with electric field gradients (10 atoms, 968 k-points): 48 s on 4 vCPUs (AMD EPYC).", "r²SCAN single point (10 atoms, 486 k-points): 32 s on 4 vCPUs (AMD EPYC).", "Together these used 12 vCPU-minutes."]}}